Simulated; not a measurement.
{"formula": "La2Co2O3Se2", "space_group": "I4/mmm", "property": "electric field gradients and quadrupole couplings", "method": {"name": "r²SCAN", "program": "dft", "known_error": "In our tests on 74 crystals, none a known magnet or with a U, 83 quadrupole couplings lay typically 10% from the measured ones, but small ones can be far off, and in four salts with nearly degenerate d orbitals Fe's Mössbauer splittings were mostly 1.6 to 3 times too large."}, "notes": ["The gradients are for atoms at rest. Vzz is the tensor's principal value of largest size. A coupling is the size of eQVzz/h, for the isotope's tabulated quadrupole moment Q (Stone, IAEA, INDC(NDS)-0833, 2021). A site's number counts its element's sites in the structure's order.", "The remaining notes are on the crystal's structure and ground state.", "r²SCAN can choose the wrong magnetic order, or give one to a crystal that really has none.", "r²SCAN puts the magnetic metals Cr, Fe and Co too low in energy beside many of their compounds, so this crystal's energy above the hull may be too high."], "caution": "Some of these results are doubtful; see the notes after them.", "values": {"sites": {"La": {"Vzz_1e21_V_per_m2": 8.17, "asymmetry": 0.15, "isotope": "139La", "quadrupole_coupling_size_MHz": 40.7, "highest_NQR_line_MHz": 8.7}, "Co": {"Vzz_1e21_V_per_m2": -9.48, "asymmetry": 0.96, "Vzz_axis": "at right angles to c", "isotope": "59Co", "quadrupole_coupling_size_MHz": 96.3, "highest_NQR_line_MHz": 18.6}, "O1": {"Vzz_1e21_V_per_m2": -2.16, "asymmetry": 0.41, "isotope": "17O", "quadrupole_coupling_size_MHz": 1.34, "highest_NQR_line_MHz": 0.389}, "O2": {"Vzz_1e21_V_per_m2": 0.68, "asymmetry": 0.01, "isotope": "17O", "quadrupole_coupling_size_MHz": 0.422, "highest_NQR_line_MHz": 0.127}, "Se": {"Vzz_1e21_V_per_m2": -1.56, "asymmetry": 0.03}}}, "structure": {"cell": {"a": 4.062, "c": 18.537}, "sites": [["La", "4e", 0, 0, 0.1834], ["Co", "4c", 0, 0.5, 0], ["O", "2a", 0, 0, 0], ["O", "4d", 0, 0.5, 0.25], ["Se", "4e", 0, 0, 0.4063]], "relaxed_in": "r²SCAN", "starting_structure": "a measured one from the Crystallography Open Database"}, "ground_state": {"method": "r²SCAN", "program": "dft", "energy_above_hull_meV_per_atom": 33, "magnetic_order": "antiferromagnetic"}, "notes_on_the_results": {"notes": ["By Löwdin's projections, Co's d orbitals hold 7.42 electrons, and dxy + dx²−y² − (dxz + dyz)/2 − dz² is −0.47, with z along the axis of Vzz. These counts move charge from anions to cations, so they compare only between sites with like neighbours, and to about 0.03 electron. A positive imbalance makes Vzz more positive, but uneven p orbitals, which aren't counted, often outweigh it.", "The gradients are those of the magnetic state, whose order, uneven filling of the orbitals or slight distortion can give a site a gradient or an asymmetry that the structure's symmetry forbids. Where it makes a site's atoms differ, the largest is given. Vzz runs from +7.93 to +8.17 at La and from −1.56 to +0.18 at Se. An NQR line leaves out the hyperfine field of that order, which would split it.", "Where the asymmetry is near 1, Vzz's sign and axis say little.", "The remaining notes are on the crystal's structure and ground state.", "In its magnetic order, a distortion shifts atoms by up to 0.02 Å, which is averaged out in the structure that is given.", "Without a U, the gap in r²SCAN of a compound with moments on an open d shell can be several times too narrow."]}, "run_times": {"this_property": ["r²SCAN single point with electric field gradients (36 atoms, 75 k-points, spin-polarised): 58 s on 16 vCPUs (AMD EPYC).", "r²SCAN single point (36 atoms, 75 k-points, spin-polarised): 2.0 min on 16 vCPUs (AMD EPYC).", "Together these used 47 vCPU-minutes."]}}